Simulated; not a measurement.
{"formula": "Zn2Sn2As3P", "space_group": "C2", "property": "vacancy", "of": {"defect": "P vacancy", "charge": 0}, "method": {"name": "r²SCAN+rVV10 supercell, relaxed in a fixed cell", "program": "dft", "known_error": "In 25 pure metals the vacancy's energy was 0.3 eV from the measured one on average and up to 1.1 eV off, and five vacancies other than O's in compounds with a gap were 0.2 to 1.1 eV too low; no alloy or metallic compound was checked, and of magnetic compounds only two oxides, whose O vacancies were 0.3 and 0.9 eV too high."}, "notes": ["It is in a supercell of 64 atoms that repeats every 11.6 Å.", "In the compound the chemical potential of P is at most its element's, and wherever it is lower, the vacancy costs less by as much.", "Only the neutral defect was calculated, though in a crystal with a gap a charged one may cost less.", "The values leave out spin–orbit coupling."], "caution": "The crystal's structure or ground state is in some doubt; see the notes after the results.", "values": {"formation_energy_with_its_atom_put_in_its_element_eV": 2.07, "the_same_with_no_atom_moved_eV": 2.79, "element_as": "black P (space group Cmce; measured enthalpies usually start from red P or else from white P, which lies higher)", "change_of_net_moment_muB": 0.9}, "structure": {"cell": {"a": 12.968, "b": 5.792, "c": 5.775, "beta": 116.44}, "sites": [["Zn", "4c", 0.1206, 0, 0.8604], ["Sn", "4c", 0.1244, 0.4877, 0.3776], ["As", "2a", 0, 0.7662, 0], ["As", "4c", 0.2499, 0.7416, 0.7769], ["P", "2b", 0, 0.2252, 0.5]], "relaxed_in": "r²SCAN+rVV10", "starting_structure": "a calculated one from the Open Quantum Materials Database"}, "ground_state": {"method": "r²SCAN+rVV10", "program": "dft", "energy_above_hull_meV_per_atom": 2, "magnetic_order": "none"}, "notes_on_the_results": {"notes": ["Relaxing moves the nearest atoms: 2 Zn by 0.42 Å outwards; 2 Sn by 0.40 Å inwards. The only distance that shortens by 0.4 Å or more, to under 3.6 Å, is Sn–Sn, from 4.06 to 3.46 Å.", "The crystal's gap in r²SCAN+rVV10 is 0.58 eV, and the vacancy leaves 1.0 empty states in it, about 0.4 eV above the valence band (from 0.0 to 0.6 eV in this cell). Its filled levels lie in the valence band or near it, so any electrons that it frees lie that low, which doesn't rule out a deep donor.", "A learned potential (PET-OMat) gave DFT its first guess, and found no other low minimum by pushing the atoms around this vacancy. From the undistorted crystal, DFT reached the same energy.", "The remaining notes are on the crystal's structure and ground state.", "At its size, the gap in r²SCAN+rVV10 is typically 20 to 40% too narrow, by our tests, and can be under half the real one."]}, "run_times": {"this_property": ["The learned potential PET-OMat, relaxations of a supercell with a vacancy (63 atoms, 1 defect position): 31 s on 16 vCPUs (AMD EPYC).", "r²SCAN+rVV10 relaxation in a fixed cell, 5 runs (6 k-points): from 35 s (64 atoms, 4 steps) to 77 s (63 atoms, spin-polarised, 2 steps) on 16 vCPUs (Intel Xeon), summing to 5.0 min.", "r²SCAN+rVV10 single point, 6 runs (63 atoms, spin-polarised): from 38 s (6 k-points) to 3.9 min (36 k-points) on 16 vCPUs, summing to 8.5 min.", "r²SCAN+rVV10 single point, 2 runs (8 atoms): 13 s (48 k-points) and 66 s (288 k-points) on 4 vCPUs (Intel Xeon).", "Together these used 3.8 vCPU-hours.", "Its runs, timed or not, include those on the perfect crystal, but not any shared ones behind its element's energy."]}}